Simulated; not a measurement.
{"material": "amorphous Hf₅₁Mg₃₈Si₁₁ oxide", "family": "amorphous high-κ oxides", "design": {"base": "Hf", "second": "Mg", "second_percent": 38, "third": "Si", "third_percent": 11, "fourth": null, "fourth_percent": 0, "nitrogen": 0}, "nominal_atomic_percent": {"Hf": 19.47, "Mg": 14.5, "O": 61.83, "Si": 4.2}, "method": "One cell of this glass, which learned potentials quenched from the melt and DFT then relaxed. One cell's values scatter about the glass's. Springs kept the hot anions from pairing. So fast a quench leaves more disorder than a real glass has, and the composition may really crystallise or unmix. VASP then calculated the cells in r²SCAN+rVV10 at one k-point, without spin. A cell counts as relaxed if no force is over 0.15 eV/Å. A learned potential proposes how the ions follow a strain or a field, and directions in which it slides are pinned. That can leave one cell's modulus a fifth too high. The moduli are Voigt's averages, an upper bound. Neighbours are counted within 1.32 times the cation's usual distance to its three nearest anions, and their means are over the cations. The mean bond length averages each kind of bond's median. The formation energy is from the elements' crystals and molecules, whose runs had their own cutoff and k-meshes, with no correction. The electrons' responses are plain r²SCAN's. The spectrum is of independent electrons on a finer mesh, with the empty bands raised by HSE06's shift. Tauc's line is fitted where α is 30,000 to 200,000 per cm, and no gap is given where it ends well below the cells' lowest transitions. The index is at 633 nm, from ε∞ in a finite field, with that spectrum's dispersion.", "check_against_measurements": {"summary": "Against measurements on dense films and bulk glasses of oxides and oxynitrides, this method's mean error, and its root-mean-square error in a change, were: density 1% low and 5% (45 cases); Young's modulus 18% low and 21% (29 cases); index 1% high and 3% (34 cases); dielectric constant κ 3% low and 37% (76 cases); Tauc gap 13% low and 23% (31 cases, and 1 with no value). Over amorphous materials of all sorts, they were 1% high and 2% for 50 bond lengths, and 1% high and 13% for 53 coordination numbers. No formation energy or thermal conductivity was compared.", "properties": {"density": {"bar": "met", "least_change_taken_as_resolved": "12%"}, "Young's modulus": {"bar": "missed, with an error in a change of 21% (23% among films), against a bar of 11% and 64% for predicting no change", "least_change_taken_as_resolved": "26%"}, "refractive index": {"bar": "missed, with an error in a change of 4.1% among films, against a bar of 3.5% and 19% for predicting no change", "least_change_taken_as_resolved": "7%"}, "dielectric constant κ": {"bar": "missed, with an error in a change of 37% (45% among films), against a bar of 15% and 90% for predicting no change", "least_change_taken_as_resolved": "57%"}, "Tauc gap": {"bar": "missed, with an error in a change of 23%, against a bar of 9% and 39% for predicting no change", "least_change_taken_as_resolved": "26%"}, "mean bond length": {"bar": "missed, with an error in a change of 2.7% among films, against a bar of 2% and 22% for predicting no change", "least_change_taken_as_resolved": "4%"}, "mean coordination number": {"bar": "missed, with an error in a change of 13% (15% among films), against a bar of 10% and 69% for predicting no change", "least_change_taken_as_resolved": "17%"}}}, "atoms_in_the_cell": {"Hf": 20, "Mg": 15, "O": 63, "Si": 4}, "density_g_per_cm3": 6.667, "youngs_modulus_gpa": 118.506, "mean_coordination": 5.436, "mean_bond_length_angstrom": 2.036, "formation_energy_ev_per_atom": -3.39, "bulk_modulus_gpa": 98.319, "shear_modulus_gpa": 45.61, "failures": [], "structure_from_the_learned_potential": {"cubic_cell_side_angstrom": 10.824, "positions_angstrom": {"Hf": [[9.089, 1.003, 2.368], [4.616, 3.732, 5.426], [7.831, 5.597, 6.56], [6.631, 0.913, 7.493], [0.065, 6.404, 5.217], [1.761, 6.841, 8.933], [4.095, 9.296, 3.907], [8.758, 8.632, 6.338], [5.355, 8.679, 6.955], [0.29, 4.208, 9.941], [4.891, 5.932, 8.619], [1.956, 2.963, 1.565], [9.636, 1.55, 9.593], [1.533, 3.153, 7.123], [4.232, 2.6, 9.714], [10.502, 3.553, 4.412], [3.631, 0.67, 6.63], [7.254, 9.157, 1.517], [10.288, 8.844, 0.139], [1.162, 9.298, 6.443]], "Mg": [[6.579, 1.208, 0.492], [3.691, 5.134, 0.617], [7.23, 7.584, 4.144], [10.218, 9.196, 3.332], [2.46, 7.97, 0.915], [7.188, 3.941, 10.032], [1.382, 1.076, 4.379], [6.861, 10.63, 4.422], [7.744, 6.99, 9.367], [5.103, 8.966, 10.181], [1.707, 10.477, 9.63], [9.478, 0.968, 6.311], [0.287, 5.91, 1.693], [3.076, 6.438, 6.066], [7.496, 3.026, 4.767]], "O": [[0.506, 8.021, 1.702], [6.475, 3.072, 1.04], [3.483, 7.683, 2.677], [10.535, 5.37, 3.522], [8.862, 7.102, 7.718], [5.878, 7.772, 8.769], [3.314, 6.67, 10.29], [7.635, 1.235, 5.625], [7.636, 7.073, 2.343], [0.224, 3.835, 1.091], [10.6, 0.3, 3.536], [5.069, 10.427, 5.423], [8.482, 8.264, 10.637], [6.2, 2.109, 9.227], [5.545, 5.328, 1.946], [3.11, 2.108, 8.184], [5.258, 2.071, 6.538], [4.904, 4.462, 9.984], [8.948, 2.696, 3.456], [0.337, 6.169, 10.415], [6.442, 4.495, 5.637], [8.321, 9.274, 4.456], [3.534, 10.78, 2.601], [8.649, 1.455, 0.481], [1.253, 2.728, 3.398], [6.83, 5.305, 8.32], [10.195, 10.023, 6.912], [2.384, 10.381, 5.157], [1.144, 7.33, 6.979], [0.486, 2.401, 8.749], [7.211, 9.738, 7.072], [1.411, 4.882, 8.328], [4.933, 10.521, 8.014], [4.014, 8.086, 5.498], [1.978, 1.068, 0.783], [3.836, 5.307, 4.284], [0.981, 4.618, 5.787], [5.951, 9.013, 3.285], [3.569, 7.324, 7.844], [4.482, 1.184, 0.319], [10.779, 8.447, 5.008], [5.816, 7.696, 0.745], [2.449, 3.654, 10.498], [2.883, 2.367, 5.639], [2.279, 5.525, 2.019], [3.282, 9.688, 0.138], [9.256, 9.762, 1.709], [8.867, 6.787, 5.172], [6.629, 7.366, 6.053], [9.213, 3.612, 9.691], [6.428, 10.161, 0.085], [5.741, 3.102, 3.669], [10.638, 10.699, 10.168], [0.236, 2.047, 5.893], [1.866, 6.809, 4.419], [9.07, 4.162, 5.822], [4.049, 4.871, 7.036], [2.198, 10.449, 7.742], [7.23, 0.367, 2.535], [8.557, 1.168, 8.063], [3.931, 3.41, 1.823], [7.413, 5.689, 0.053], [1.168, 8.554, 9.754]], "Si": [[2.923, 6.268, 3.329], [5.51, 3.651, 2.166], [3.372, 0.236, 1.037], [6.639, 6.383, 1.259]]}}, "structure_relaxed_by_dft": {"cubic_cell_side_angstrom": 10.798, "positions_angstrom": {"Hf": [[9.066, 1.014, 2.354], [4.601, 3.707, 5.41], [7.814, 5.573, 6.541], [6.617, 0.897, 7.475], [0.055, 6.384, 5.219], [1.756, 6.836, 8.908], [4.076, 9.263, 3.895], [8.734, 8.61, 6.32], [5.327, 8.644, 6.945], [0.28, 4.213, 9.91], [4.884, 5.911, 8.602], [1.951, 2.987, 1.568], [9.619, 1.554, 9.552], [1.545, 3.153, 7.116], [4.223, 2.601, 9.708], [10.483, 3.54, 4.403], [3.627, 0.658, 6.615], [7.236, 9.148, 1.518], [10.26, 8.823, 0.139], [1.162, 9.274, 6.412]], "Mg": [[6.571, 1.211, 0.468], [3.683, 5.127, 0.612], [7.203, 7.563, 4.132], [10.19, 9.177, 3.322], [2.44, 7.956, 0.899], [7.173, 3.929, 10.012], [1.388, 1.08, 4.372], [6.836, 10.603, 4.405], [7.732, 6.968, 9.336], [5.088, 8.945, 10.154], [1.703, 10.463, 9.609], [9.462, 0.963, 6.281], [0.253, 5.897, 1.689], [3.058, 6.406, 6.05], [7.475, 3.014, 4.76]], "O": [[0.503, 8.003, 1.71], [6.474, 3.065, 1.035], [3.467, 7.653, 2.656], [10.509, 5.355, 3.519], [8.871, 7.071, 7.691], [5.876, 7.746, 8.753], [3.308, 6.656, 10.26], [7.617, 1.224, 5.604], [7.643, 7.076, 2.329], [0.202, 3.815, 1.081], [10.566, 0.31, 3.547], [5.057, 10.387, 5.412], [8.458, 8.244, 10.6], [6.183, 2.101, 9.207], [5.55, 5.321, 1.962], [3.115, 2.091, 8.176], [5.25, 2.053, 6.512], [4.909, 4.458, 9.977], [8.922, 2.695, 3.453], [0.32, 6.174, 10.386], [6.422, 4.477, 5.63], [8.297, 9.248, 4.438], [3.527, 10.764, 2.612], [8.633, 1.468, 0.467], [1.265, 2.73, 3.397], [6.817, 5.291, 8.302], [10.17, 9.998, 6.895], [2.38, 10.348, 5.133], [1.152, 7.313, 6.962], [0.5, 2.403, 8.736], [7.189, 9.706, 7.054], [1.414, 4.885, 8.311], [4.915, 10.481, 8.004], [3.986, 8.055, 5.484], [1.962, 1.076, 0.796], [3.818, 5.282, 4.272], [0.98, 4.613, 5.785], [5.932, 8.988, 3.277], [3.574, 7.314, 7.821], [4.472, 1.183, 0.325], [10.744, 8.42, 4.995], [5.795, 7.679, 0.747], [2.442, 3.655, 10.469], [2.877, 2.352, 5.623], [2.255, 5.48, 2.012], [3.274, 9.668, 0.148], [9.239, 9.755, 1.695], [8.825, 6.759, 5.144], [6.602, 7.338, 6.042], [9.181, 3.613, 9.642], [6.414, 10.139, 0.077], [5.724, 3.08, 3.664], [10.608, 10.676, 10.137], [0.247, 2.043, 5.886], [1.851, 6.793, 4.404], [9.058, 4.142, 5.822], [4.023, 4.841, 7.027], [2.187, 10.42, 7.72], [7.212, 0.365, 2.522], [8.54, 1.155, 8.031], [3.931, 3.407, 1.804], [7.404, 5.677, 0.049], [1.184, 8.542, 9.752]], "Si": [[2.905, 6.241, 3.315], [5.506, 3.645, 2.162], [3.359, 0.244, 1.046], [6.634, 6.374, 1.256]]}}, "run_times": ["melt and quench on the learned potential PET-MAD-S 1.6 (with VASP's single points, to correct its pressure), 6 runs (97 to 102 atoms): 5,229 to 5,907 s each on 4 vCPUs (AMD EPYC).", "r²SCAN+rVV10 relaxation in VASP, 6 runs (97 to 102 atoms): 261 to 494 s each on 16 vCPUs (AMD EPYC, Intel Xeon).", "r²SCAN response to a field in VASP, 4 runs (97 to 102 atoms): 828 to 1,333 s each on 16 vCPUs (AMD EPYC, Intel Xeon).", "r²SCAN+rVV10 force constants in VASP, 4 runs (97 to 102 atoms): 527 to 704 s each on 16 vCPUs (AMD EPYC, Intel Xeon).", "r²SCAN+rVV10 elastic constants in VASP, 6 runs (97 to 102 atoms): 849 to 1,782 s each on 16 vCPUs (AMD EPYC).", "HSE06 levels in VASP, 4 runs (97 to 102 atoms): 130 to 245 s each on 16 vCPUs (AMD EPYC, Intel Xeon).", "r²SCAN optical spectrum in VASP, 4 runs (97 to 102 atoms): 472 to 770 s each on 16 vCPUs (AMD EPYC)."]}